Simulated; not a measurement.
{"material": "amorphous W₇₅Zr₂₅", "family": "amorphous metals", "design": {"base": "W", "second": "Zr", "second_percent": 25, "third": null, "third_percent": 0, "fourth": null, "fourth_percent": 0}, "nominal_atomic_percent": {"W": 75.0, "Zr": 25.0}, "method": "One cell of this glass, which learned potentials quenched from the melt and DFT then relaxed. One cell's values scatter about the glass's. So fast a quench leaves more disorder than a real glass has, and the composition may really crystallise or unmix. VASP then calculated the cells in r²SCAN at one k-point, without spin. A cell counts as relaxed if no force is over 0.15 eV/Å. For the moduli, our DFT code relaxed the atoms of this cell further, to a tolerance of 0.01 eV/Å, in r²SCAN at one k-point, at VASP's volume and with spin treated as in VASP. No atom moved by more than 0.02 Å. Our DFT code then relaxed the atoms again under each of six strains, at ±1%. A cell gives no moduli if an atom then moves by over 0.15 Å. One k-point is coarse for a metal, so a finer mesh could move the moduli either way. The moduli are Voigt's averages, an upper bound. Neighbours are counted within the mean of their solid-angle shells, and their means are over the atoms. The mean bond length averages each kind of bond's median. The formation energy is from the elements' crystals and molecules, whose runs had their own cutoff and k-meshes, with no correction.", "check_against_measurements": {"summary": "Against measurements on amorphous metals, this method's mean error, and its root-mean-square error in a change, were: density 3% high and 9% (31 cases); Young's modulus 9% low and 17% (58 cases, and 2 with no value). Over amorphous materials of all sorts, they were 1% high and 2% for 50 bond lengths, and 1% high and 13% for 53 coordination numbers. No formation energy or thermal conductivity was compared. Magnetisations were compared almost only for alloys rich in Fe, Co and Ni. The spins start parallel, so a dilute alloy can keep a moment here and really be no ferromagnet, as Co₄₅Y₅₅ did, with 0.12 T. Moduli for which DFT relaxed the atoms under strain, as here, weren't compared with measurements. In those that were, a learned potential proposed how the atoms shift, which relaxes them less fully, and so gives stiffer values. So this record's method is probably further below measured moduli, on average, than that comparison shows.", "properties": {"density": {"bar": "missed, with an error in a change of 9%, against a bar of 5.5% and 80% for predicting no change", "least_change_taken_as_resolved": "10%"}, "Young's modulus": {"bar": "unchecked", "least_change_taken_as_resolved": "22%"}}}, "atoms_in_the_cell": {"W": 75, "Zr": 25}, "density_g_per_cm3": 14.736, "youngs_modulus_gpa": 108.177, "mean_coordination": 12.36, "mean_bond_length_angstrom": 2.962, "formation_energy_ev_per_atom": 0.334, "bulk_modulus_gpa": 202.074, "shear_modulus_gpa": 38.34, "failures": [], "structure_from_the_learned_potential": {"cubic_cell_side_angstrom": 12.185, "positions_angstrom": {"W": [[2.97, 1.219, 7.688], [10.66, 8.878, 3.383], [1.111, 8.998, 4.258], [9.057, 3.556, 5.806], [8.912, 10.824, 4.483], [0.601, 0.747, 8.542], [2.019, 11.307, 3.386], [8.056, 10.129, 11.777], [4.654, 11.078, 7.569], [5.642, 1.22, 7.408], [4.913, 5.739, 7.085], [2.349, 6.352, 8.24], [5.817, 9.569, 1.07], [6.671, 3.474, 7.155], [8.057, 5.724, 7.08], [4.079, 8.558, 7.861], [6.164, 11.996, 12.063], [0.822, 11.335, 10.877], [10.614, 9.346, 5.957], [9.431, 4.109, 2.897], [10.959, 2.298, 7.159], [4.65, 0.426, 9.914], [9.518, 10.153, 8.394], [6.41, 11.926, 5.077], [10.387, 8.582, 0.806], [4.387, 3.165, 5.678], [9.948, 11.544, 1.669], [2.594, 5.165, 10.677], [2.278, 3.275, 3.765], [10.198, 2.609, 0.907], [0.143, 3.979, 2.172], [10.95, 4.825, 7.5], [3.798, 0.623, 5.159], [11.522, 6.442, 2.866], [6.306, 9.675, 3.832], [0.224, 10.875, 1.394], [4.097, 10.072, 5.237], [2.939, 7.472, 5.723], [5.297, 4.471, 11.57], [9.259, 5.676, 9.665], [6.737, 5.024, 9.399], [2.458, 8.178, 10.148], [8.275, 9.201, 2.142], [4.716, 6.595, 9.819], [0.314, 8.627, 11.517], [9.917, 6.132, 5.038], [6.379, 4.942, 1.682], [10.323, 0.402, 9.281], [0.962, 3.538, 8.834], [6.567, 2.268, 10.356], [8.218, 8.005, 4.818], [5.638, 7.616, 5.491], [8.862, 6.629, 2.462], [4.775, 2.864, 2.777], [9.916, 7.478, 7.713], [10.47, 10.724, 11.158], [1.735, 6.075, 3.505], [8.724, 3.017, 8.747], [7.51, 11.747, 2.235], [6.276, 7.316, 2.64], [8.798, 1.009, 11.435], [11.705, 0.994, 11.941], [11.964, 1.427, 2.727], [11.657, 11.361, 4.104], [11.673, 4.093, 4.733], [6.617, 2.201, 4.572], [1.086, 6.245, 0.445], [4.612, 1.84, 0.133], [0.539, 3.708, 11.781], [1.088, 8.47, 1.792], [2.701, 10.952, 9.246], [9.85, 8.181, 10.396], [11.023, 11.878, 6.64], [10.834, 3.156, 10.154], [8.281, 3.969, 11.589]], "Zr": [[0.964, 1.459, 5.445], [3.176, 10.608, 0.22], [2.108, 1.287, 1.504], [0.193, 7.012, 6.072], [4.227, 5.536, 3.914], [7.398, 11.705, 9.406], [7.102, 7.827, 8.768], [7.031, 5.043, 4.46], [4.039, 7.152, 0.437], [2.013, 4.489, 6.29], [7.236, 2.245, 1.444], [9.6, 1.414, 4.035], [8.394, 0.794, 6.828], [2.301, 1.794, 10.651], [1.64, 10.73, 6.463], [10.455, 5.601, 0.162], [12.094, 6.242, 9.726], [3.737, 8.665, 2.977], [4.174, 3.613, 8.848], [7.123, 9.86, 6.762], [7.351, 7.056, 11.893], [5.222, 9.518, 10.387], [4.764, 12.009, 2.615], [3.024, 4.214, 1.155], [12.157, 9.408, 8.717]]}}, "structure_relaxed_by_dft": {"cubic_cell_side_angstrom": 12.188, "positions_angstrom": {"W": [[3.053, 1.24, 7.618], [10.582, 8.811, 3.387], [1.066, 8.965, 4.536], [9.127, 3.551, 5.849], [8.881, 10.796, 4.426], [0.641, 0.815, 8.502], [1.974, 11.145, 3.364], [8.018, 10.125, 11.732], [4.681, 11.082, 7.535], [5.743, 1.199, 7.426], [4.918, 5.744, 7.049], [2.422, 6.373, 8.28], [5.731, 9.547, 1.059], [6.725, 3.449, 7.085], [8.109, 5.716, 7.114], [4.085, 8.567, 7.886], [6.115, 12.015, 12.064], [0.752, 11.341, 10.691], [10.521, 9.334, 5.951], [9.48, 4.094, 2.925], [10.986, 2.249, 7.14], [4.654, 0.477, 9.904], [9.539, 10.143, 8.366], [6.333, 11.948, 4.997], [10.367, 8.584, 0.815], [4.464, 3.194, 5.728], [9.895, 11.621, 1.572], [2.57, 5.245, 10.707], [2.376, 3.297, 3.84], [10.227, 2.593, 0.914], [0.168, 3.966, 2.236], [10.902, 4.786, 7.606], [3.803, 0.654, 5.121], [11.452, 6.37, 2.902], [6.208, 9.663, 3.804], [0.185, 10.972, 1.157], [4.028, 10.083, 5.229], [2.949, 7.46, 5.738], [5.258, 4.521, 11.458], [9.254, 5.66, 9.72], [6.767, 4.986, 9.347], [2.481, 8.339, 10.078], [8.218, 9.201, 2.103], [4.757, 6.613, 9.783], [0.358, 8.626, 11.603], [9.898, 6.151, 5.08], [6.313, 4.867, 1.628], [10.355, 0.421, 9.217], [0.925, 3.581, 8.826], [6.57, 2.257, 10.428], [8.153, 7.996, 4.764], [5.591, 7.652, 5.452], [8.808, 6.605, 2.462], [4.853, 2.813, 2.849], [9.967, 7.454, 7.821], [10.437, 10.68, 11.041], [1.671, 6.073, 3.616], [8.701, 2.945, 8.81], [7.445, 11.725, 2.246], [6.24, 7.281, 2.618], [8.854, 1.014, 11.378], [11.742, 0.998, 11.896], [11.971, 1.393, 2.669], [11.666, 11.277, 3.97], [11.652, 4.083, 4.804], [6.785, 2.197, 4.557], [1.072, 6.299, 0.611], [4.657, 1.918, 0.241], [0.594, 3.772, 11.816], [0.87, 8.661, 2.054], [2.734, 10.973, 9.218], [9.867, 8.152, 10.44], [11.065, 11.858, 6.559], [10.864, 3.18, 10.19], [8.265, 3.975, 11.652]], "Zr": [[0.938, 1.442, 5.358], [3.087, 10.598, 0.189], [2.177, 1.353, 1.607], [0.183, 6.908, 6.236], [4.244, 5.529, 3.904], [7.39, 11.726, 9.404], [7.172, 7.884, 8.763], [7.057, 5.054, 4.476], [4.04, 7.16, 0.383], [2.066, 4.52, 6.287], [7.336, 2.188, 1.463], [9.639, 1.379, 3.964], [8.446, 0.739, 6.779], [2.337, 1.821, 10.695], [1.673, 10.847, 6.507], [10.473, 5.565, 0.197], [12.141, 6.286, 9.801], [3.602, 8.621, 2.937], [4.18, 3.616, 8.862], [7.149, 9.937, 6.739], [7.32, 7.051, 11.865], [5.27, 9.52, 10.416], [4.667, 11.963, 2.561], [3.087, 4.25, 1.202], [12.185, 9.338, 8.674]]}}, "run_times": ["tight r²SCAN relaxation in our DFT code, 6 runs (100 atoms): 26 to 83 s each on 16 vCPUs (AMD EPYC, Intel Xeon).", "r²SCAN relaxations in our DFT code at a strain of each sign, 29 runs (100 atoms): 51 to 183 s each on 16 vCPUs (AMD EPYC, Intel Xeon)."]}